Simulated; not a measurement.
{"formula": "La2MnRhSi4", "space_group": "Amm2", "property": "electric field gradients and quadrupole couplings", "method": {"name": "r²SCAN", "program": "dft", "known_error": "In our tests on 74 crystals, none a known magnet or with a U, 83 quadrupole couplings lay typically 10% from the measured ones, but small ones can be far off, and in four salts with nearly degenerate d orbitals Fe's Mössbauer splittings were mostly 1.6 to 3 times too large."}, "notes": ["The gradients are for atoms at rest. Vzz is the tensor's principal value of largest size. A coupling is the size of eQVzz/h, for the isotope's tabulated quadrupole moment Q (Stone, IAEA, INDC(NDS)-0833, 2021). A site's number counts its element's sites in the structure's order.", "The gradients are those of the magnetic state, whose order, uneven filling of the orbitals or slight distortion can give a site a gradient or an asymmetry that the structure's symmetry forbids. Where it makes a site's atoms differ, the largest is given. An NQR line leaves out the hyperfine field of that order, which would split it.", "The remaining notes are on the crystal's structure and ground state.", "r²SCAN can give a metal moments that are too large, or that the real one lacks, and can choose the wrong order."], "caution": "Some of these results are doubtful; see the notes after them.", "structure": {"cell": {"a": 4.139, "b": 4.239, "c": 17.456}, "sites": [["La", "2a", 0, 0, 0], ["La", "2b", 0.5, 0, 0.2029], ["Mn", "2a", 0, 0, 0.3501], ["Rh", "2b", 0.5, 0, 0.853], ["Si", "2a", 0, 0, 0.6362], ["Si", "2a", 0, 0, 0.7774], ["Si", "2b", 0.5, 0, 0.4256], ["Si", "2b", 0.5, 0, 0.5655]], "relaxed_in": "r²SCAN", "starting_structure": "a calculated one from the Open Quantum Materials Database"}, "values": {"sites": {"La1": {"Vzz_1e21_V_per_m2": 2.77, "asymmetry": 0.85, "isotope": "139La", "quadrupole_coupling_size_MHz": 13.8, "highest_NQR_line_MHz": 2.73}, "La2": {"Vzz_1e21_V_per_m2": -1.77, "asymmetry": 0.74, "isotope": "139La", "quadrupole_coupling_size_MHz": 8.8, "highest_NQR_line_MHz": 1.78}, "Mn": {"Vzz_1e21_V_per_m2": -1.27, "asymmetry": 0.19, "Vzz_axis": "along c", "isotope": "55Mn", "quadrupole_coupling_size_MHz": 10.1, "highest_NQR_line_MHz": 3.01}, "Rh": {"Vzz_1e21_V_per_m2": 1.44, "asymmetry": 0.49}, "Si1": {"Vzz_1e21_V_per_m2": -2.92, "asymmetry": 0.69}, "Si2": {"Vzz_1e21_V_per_m2": 3.76, "asymmetry": 0.33}, "Si3": {"Vzz_1e21_V_per_m2": 3.46, "asymmetry": 0.66}, "Si4": {"Vzz_1e21_V_per_m2": -3.36, "asymmetry": 0.62}}}, "ground_state": {"method": "r²SCAN", "program": "dft", "energy_above_hull_meV_per_atom": 16, "magnetic_order": "antiferromagnetic"}, "notes_on_the_results": {"notes": ["By Löwdin's projections, Mn's d orbitals hold 5.63 electrons, and dxy + dx²−y² − (dxz + dyz)/2 − dz² is −0.10, with z along the axis of Vzz. These counts move charge from anions to cations, so they compare only between sites with like neighbours, and to about 0.03 electron. A positive imbalance makes Vzz more positive, but uneven p orbitals, which aren't counted, often outweigh it.", "At La1, La2, Rh, Si1, Si2, Si3 and Si4, a coarser mesh of k-points may change the gradient by up to a quarter, or by 0.04 × 10²¹ V/m² where it is small.", "Where the asymmetry is near 1, Vzz's sign and axis say little."]}, "run_times": {"this_property": ["r²SCAN single point with electric field gradients, 2 runs (16 atoms, spin-polarised): 55 s (294 k-points) and 1.7 min (616 k-points) on 16 vCPUs (AMD EPYC).", "r²SCAN single point (16 atoms, 294 k-points, spin-polarised): 61 s on 16 vCPUs (AMD EPYC).", "Together these used 58 vCPU-minutes."]}}